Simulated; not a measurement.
{"formula": "Ag2GeF6", "space_group": "P2_1/c", "property": "effective masses", "method": {"name": "r²SCAN without spin–orbit coupling or phonons, as the bare bands' conductivity masses, averaged over each edge's carriers at 300 K", "program": "The DFT code and BoltzTraP2 26.3.1", "known_error": "We have no test on bands as narrow as its holes', whose masses depend strongly on the functional, and whose real carriers often hop as small polarons, while in our tests the electrons' masses of 12 semiconductors were 8% off HSE06's."}, "notes": ["A carrier's mass is the harmonic mean over directions.", "The distance to the next band is the least at one k-point, among the states within 0.1 eV of the edge.", "A density-of-states mass gives the effective density of states at 300 K, and can lie under the conductivity mass where a band isn't parabolic.", "Coordinates of k are in the reciprocal axes of the conventional cell.", "The remaining notes are on the crystal's structure and ground state.", "The crystal lies 6 meV per atom above another structure of this formula, one from Alexandria in space group P2_1/c too but with its atoms arranged differently.", "r²SCAN puts Cu's and Ag's filled d levels too high, so such a compound's gap is typically 1 to 2 eV too narrow, and can close."], "values": {"electron_mass_mₑ": 0.54, "electron_masses_by_direction_mₑ": {"at 8° from a": 0.52, "along b": 0.54, "at 8° from the normal to the ab plane": 0.55}, "electron_density_of_states_mass_mₑ": 0.53, "effective_density_of_conduction_states_at_300_K_per_cm3": 9.7e+18, "conduction_bottom_at": "Γ", "distance_to_the_next_conduction_band_eV": 2.45, "hole_mass_mₑ": 27, "hole_masses_by_direction_mₑ": {"at 3° from c": 19, "along b": 26, "at 3° from the normal to the bc plane": 49}, "hole_density_of_states_mass_mₑ": 17, "effective_density_of_valence_states_at_300_K_per_cm3": 1.8e+21, "valence_top_at": "zone-boundary point k = (0.5, 0, 0)", "distance_to_the_next_valence_band_eV": 0.0}, "structure": {"cell": {"a": 5.761, "b": 5.705, "c": 9.54, "beta": 125.2}, "sites": [["Ag", "4e", 0.2754, 0.044, 0.761], ["Ge", "2a", 0, 0, 0], ["F", "4e", 0.1223, 0.0342, 0.2206], ["F", "4e", 0.2257, 0.7463, 0.0575], ["F", "4e", 0.2871, 0.1852, 0.0399]], "relaxed_in": "r²SCAN", "starting_structure": "a calculated one from the Open Quantum Materials Database"}, "ground_state": {"method": "r²SCAN", "program": "dft", "energy_above_hull_meV_per_atom": 6, "magnetic_order": "none"}, "run_times": {"this_property": ["r²SCAN single point with band energies, 5 runs (18 atoms, 36 k-points): from 8 s (bands at 63 k-points) to 18 s (bands at 320 k-points) on 16 vCPUs (AMD EPYC), summing to 73 s.", "r²SCAN single point with band energies (18 atoms, 36 k-points, bands at 1 k-point): 9 s on 4 vCPUs (AMD EPYC).", "BoltzTraP2, band interpolation and Boltzmann transport (18 atoms, 16 bands, 341 irreducible k-points): 11 s on 4 vCPUs (AMD EPYC).", "Together these used 21 vCPU-minutes."]}}